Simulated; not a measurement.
{"formula": "ZnMn2O6", "space_group": "P-31m", "property": "magnetic ground state among collinear orders", "method": {"name": "r²SCAN+U (U = 1.7 eV on Mn)", "program": "dft", "known_error": "On oxides and halides with a U in our tests, it told rightly whether a magnet has a net moment or is an antiferromagnet in 158 of 184, missed measured ordered moments by 0.3 μB on average, and gave an order to 10 of 11 that really have none. Its competing phases and elements may have used any of our builds. Put on one zero, their energies agreed within 0.13 meV per atom in nine of ten, but about one magnetic run in fifty ended in another state."}, "notes": ["The moments are spins alone, and a site's is that within a sphere whose radius is about 0.4 of its atom's shortest bond.", "The polarisation is averaged over about 0.1 eV."], "caution": "Some of these results are doubtful; see the notes after them.", "values": {"magnetic_order": "ferromagnetic", "kind_of_order_is_decided_in_this_method": true, "net_moment_μB_per_formula_unit": 4.0, "magnetisation_T": 0.53, "site_moments_μB": {"Mn": 2.56, "O": -0.3}, "spin_polarisation_at_fermi_level_percent": 100, "whole_band_gap_of_the_insulating_spin_eV": 3.09, "list_of_orders": [{"order": "parallel spins", "energy_meV_per_magnetic_atom": 0}, {"order": "spins opposed in 1/3 of the Mn–Mn pairs at 2.83 Å, none at 4.22 Å and all at 5.66 Å", "energy_meV_per_magnetic_atom": 121}, {"order": "spins opposed in 1/3 of the Mn–Mn pairs at 2.83 Å, none at 4.22 Å and 2/3 at 5.66 Å", "energy_meV_per_magnetic_atom": 126}, {"order": "spins opposed in 2/3 of the Mn–Mn pairs at 2.83 Å, none at 4.22 Å and none at 5.66 Å", "energy_meV_per_magnetic_atom": 168}, {"order": "spins opposed in all of the Mn–Mn pairs at 2.83 Å, all at 4.22 Å and all at 5.66 Å", "energy_meV_per_magnetic_atom": 232}]}, "structure": {"cell": {"a": 4.905, "c": 4.216}, "sites": [["Zn", "1a", 0, 0, 0], ["Mn", "2d", "1/3", "2/3", 0.5], ["O", "6k", 0.3574, 0, 0.2599]], "relaxed_in": "r²SCAN+U (U = 1.7 eV on Mn)", "starting_structure": "a calculated one from the Open Quantum Materials Database"}, "ground_state": {"method": "r²SCAN+U", "program": "dft", "energy_above_hull_meV_per_atom": 182}, "notes_on_the_results": {"notes": ["By their coarse meshes of k-points, the list's energies can be several meV off.", "This is the lowest state found from 15 collinear starts. The list's distances and energies, per Mn, are from rougher runs with fewer k-points, on the structure relaxed from parallel spins. With the two compared states relaxed and with the full k-points, the best other state lies 71 meV per Mn higher. The list leaves out further states, from +178 up.", "The best other state, which lay at +121 meV per Mn in the rougher runs, has relaxed into a structure that differs from the ground state's by a strain of up to 2.8% and shifts of up to 0.10 Å. A start with parallel spins that is relaxed from there reaches no clearly lower form.", "The electrons with a U may settle in several states, and this is the lowest that a search found in this cell.", "It is a half-metal, with its gap in the minority spin.", "The crystal comes out as a metal with its U, which suits insulators: a U favours moments, and an order of charges or orbitals that would open a gap can be missed."]}}